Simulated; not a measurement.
{"formula": "La3Sn5", "space_group": "Cmcm", "property": "vacancy", "of": {"defect": "Sn vacancy", "site": ["Sn", "8f", 0, 0.1803, 0.5496], "charge": 0}, "method": {"name": "r²SCAN supercell, relaxed in a fixed cell", "program": "dft", "known_error": "In 25 pure metals the vacancy's energy was 0.3 eV from the measured one on average and up to 1.1 eV off; no alloy or metallic compound was checked, and of magnetic compounds only two oxides, whose O vacancies were 0.3 and 0.9 eV too high."}, "notes": ["It is in a supercell of 48 atoms that repeats every 10.5 Å.", "Its cell was run without spin, so no moment was looked for.", "In the compound the chemical potential of Sn is at most its element's, and wherever it is lower, the vacancy costs less by as much.", "An element's sites are numbered in the order in which the structure lists them.", "The values leave out spin–orbit coupling.", "The remaining notes are on the crystal's structure and ground state.", "A real form can lie above another if it is made at high pressure or temperature. DFT can also misrank two forms, as r²SCAN puts rutile above anatase, and hcp Co above bcc."], "caution": "The crystal's structure or ground state is in some doubt; see the notes after the results.", "structure": {"cell": {"a": 10.471, "b": 8.401, "c": 10.693}, "sites": [["La", "4c", 0, 0.1403, 0.25], ["La", "8e", 0.2983, 0, 0], ["Sn", "4c", 0, 0.5314, 0.25], ["Sn", "8f", 0, 0.1803, 0.5496], ["Sn", "8g", 0.2073, 0.7851, 0.25]], "relaxed_in": "r²SCAN", "starting_structure": "a calculated one from the Materials Project"}, "values": {"formation_energy_with_its_atom_put_in_its_element_eV": 0.59, "the_same_with_no_atom_moved_eV": 0.77, "element_as": "grey Sn (space group Fd-3m)", "change_of_net_moment_muB": null}, "ground_state": {"method": "r²SCAN", "program": "dft", "energy_above_hull_meV_per_atom": 7, "magnetic_order": "none"}, "notes_on_the_results": {"notes": ["Of the sites that DFT relaxed, the cheapest is Sn2.", "Relaxing moves the nearest atoms: 4 Sn by 0.08 Å inwards on average; 6 La by between 0.12 Å inwards and 0.05 Å outwards.", "A learned potential (PET-OMat) gave DFT its first guesses, and found no other low minimum by pushing the atoms around this vacancy. Also relaxed: Sn1, 0.39 eV higher (its largest move is Sn's 0.24 Å); Sn3, 0.49 eV higher (its largest move is Sn's 0.27 Å). That comparison is only on the relaxation's coarser k-points.", "The remaining notes are on the crystal's structure and ground state.", "The crystal lies 7 meV per atom above another structure of this formula, one built by analogy with a form of La₃Ge₅, in space group Fdd2."]}, "run_times": {"this_property": ["The learned potential PET-OMat, relaxations of a supercell with a vacancy (47 atoms, 3 defect positions): 30 s on 16 vCPUs (AMD EPYC).", "r²SCAN relaxation in a fixed cell, 4 runs (3×3×3 k-mesh): from 43 s (47 atoms, 4 steps) to 94 s (47 atoms, 5 steps) on 16 vCPUs (AMD EPYC), summing to 5.0 min.", "r²SCAN single point, 5 runs: from 25 s (16 atoms, 360 k-points) to 2.6 min (47 atoms, 120 k-points) on 16 vCPUs (AMD EPYC), summing to 5.0 min.", "r²SCAN single point (16 atoms, 81 k-points): 42 s on 4 vCPUs (Intel Xeon).", "Together these used 2.9 vCPU-hours.", "Its runs, timed or not, include those on the perfect crystal, but not any shared ones behind its element's energy."]}}